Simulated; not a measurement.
{"formula": "PtAgSb6", "space_group": "C2/m", "property": "Bader charges", "method": {"name": "r²SCAN+rVV10, with Bader's analysis of the density", "program": "our DFT code", "known_error": "In our tests on over 100 crystals, our DFT code's and VASP's mean charges of an element differed by 0.01 e in the median, and by about 0.3 e at most, in perchlorates, where our DFT code's match a calculation with all the electrons."}, "notes": ["Sites are numbered by element in the order of the structure's list, and are given only where an element's atoms differ by 0.05 e or more.", "A Bader charge is not an oxidation state: in a salt it's usually smaller, and in an alloy it also counts how the atoms share the space.", "Our own script averages the atoms' charges, and gives any maximum of the density on a bond between two like atoms of a non-metal or metalloid to those atoms.", "Electrons between the atoms, as in an electride, count as an atom's unless the density has a maximum there.", "The values leave out spin–orbit coupling."], "structure": {"cell": {"a": 13.483, "b": 9.533, "c": 9.648, "beta": 134.26}, "sites": [["Pt", "4e", 0.25, 0.25, 0], ["Ag", "4f", 0.25, 0.25, 0.5], ["Sb", "4i", 0.1395, 0, 0.2917], ["Sb", "4i", 0.1607, 0, 0.0126], ["Sb", "8j", 0.0064, 0.3475, 0.8557], ["Sb", "8j", 0.15, 0.1523, 0.6591]], "relaxed_in": "r²SCAN+rVV10", "starting_structure": "a calculated one from the Alexandria database"}, "values": {"mean_charges_e": {"Pt": -0.86, "Ag": -0.13, "Sb": 0.16}, "charges_of_unlike_sites_e": {"Sb1": 0.01, "Sb2": 0.33, "Sb3": 0.17, "Sb4": 0.16}, "mean_basin_volumes_Å3": {"Pt": 23.9, "Ag": 20.9, "Sb": 29.0}}, "ground_state": {"method": "r²SCAN+rVV10", "program": "our DFT code", "energy_above_hull_meV_per_atom": 120, "magnetic_order": "none"}, "run_times": {"this_property": ["Our DFT code, r²SCAN+rVV10 single point with Bader charges (16 atoms, 192 k-points): 41 s on 16 vCPUs (Intel Xeon)."]}}